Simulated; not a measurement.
{"material": "P-3m1 PtSe₂(0001) on R-3m RbErS₂(10-14)", "family": "metals on semiconductors and insulators", "design": {"substrate": "RbErS2", "film": "PtSe2", "fit": 1}, "method": "One abrupt interface between two stoichiometric slabs in vacuum, at 0 K, with the film strained to the substrate. Indices are on the axes of each space group's standard setting. Each crystal was relaxed beforehand in r²SCAN+rVV10 in VASP. The learned potential PET-MAD ranked its faces and endings, and with D3 chose the arrangement, and but for magnetic metals and some other magnets set the film's thinning and inner displacements and each slab's far face, which DFT holds as they are. r²SCAN+rVV10 in our DFT code (PAW, 480 eV, dipole correction) relaxed up to 6 Å on each side of the interface, and the same atoms of each slab alone, for up to three pairs of endings. The values are those of the pair with the highest work of separation less the cost of its two cuts, which is the potential's less what the bare slabs gain in DFT. Band edges are those of the unstrained bulk crystals in HSE06, plus any spin–orbit shift from r²SCAN in VASP, lined up by the atoms' potentials in each slab's middle, and followed to the interface along any field there.", "check_against_measurements": {"summary": "The barriers were compared with published measurements on 249 pairs, whatever face was measured and with a pair's two barriers related by its measured gap, and were 0.45 eV off for electrons and 0.53 for holes (root mean square), with the largest misses on wide gaps. Their differences between two substrates under one metal beat predicting none, though for electrons only narrowly without the gaps of over 5 eV, but those between two metals on one substrate didn't: they were 0.44 eV off against 0.38, though 70% of those measured at 0.2 eV or more had the right sign. The works were compared with those of 62 pairs, mostly from liquid drops on ceramics or glass and then raised by 28% (the median by which the solid metals' calculated surface energies exceed their liquids' measured surface tensions), and were 0.76 J/m² too high on average, most of all on nitrides, SiC and diamond, and their differences were worse than predicting none (1.04 against 0.54 J/m²). The dipole is unchecked. Where two metals' barriers were calculated to differ by 0.65 eV or more, the measured difference was typically a third of that, so a ranking of metals is the calculation's, and may not hold in real contacts. The 25 electron barriers that were calculated at 0.6 eV or less, with 1.5 eV or more for holes, were 0.5 eV too low on average. About a fifth of the library was added after this comparison: most of its magnets, ordered alloys and semimetals, every crystal of over 24 atoms, and those with Pr, Nd or a noble gas. Eleven electron barriers with those metals, seven of them Cr's, were then 0.77 eV off, or 0.43 without Cr on BN, which was 2.2 eV too low. Three more were stopped unfinished.", "properties": {"electron barrier": {"bar": "missed, with an error in a change of substrate of 0.63 eV, against a bar of 0.40 and 1.31 for predicting no change", "least_change_taken_as_resolved": "0.65 eV"}, "hole barrier": {"bar": "missed, with an error in a change of substrate of 0.80 eV, against a bar of 0.40 and 1.71 for predicting no change", "least_change_taken_as_resolved": "0.8 eV"}}, "failed": {"a barrier's change between two metals on one substrate": "an error of 0.44 eV, against a bar of 0.40 and 0.38 for predicting no change", "work of separation": "an error in a change of 1.04 J/m², against a bar of 0.45 and 0.54 for predicting no change"}}, "known_limit": "Against measurements of liquid metals on crystals with a gap, this method's works of separation did worse than predicting no change. They are those of ideal, clean faces, and can be many times the measured ones, above all on diamond, SiC and nitrides. Where our DFT code holds a lanthanide's 4f shell in the core, it uses pslibrary's PAW files with an added f projector. That projector was set by agreement with VASP, so a repeat in VASP isn't wholly independent.", "warnings": ["The 4f electrons of Er are held in the core, as for a trivalent atom, by pslibrary's PAW files with an added f projector that was set by agreement with VASP.", "Nothing tests how far the two crystals would react in time, or whether this interface could be grown. Other faces, endings or oxygen contents can give very different values."], "caution": "Some of these results are doubtful; see the notes after them.", "substrate": {"formula": "RbErS2", "space_group": "R-3m", "lattice_lengths_A": [3.999, 3.999, 22.825], "face": "(10-14)", "cells_in_the_ending": 1, "outer_planes_before_relaxing": "RbErS, S at 0.5 Å, RbErS at 3.1 Å", "on_the_relaxed_bare_face": "each element's outermost atom lies at a depth of 0.0 Å for Rb, 0.1 Å for S and 0.5 Å for Er", "hse06_gap_eV": 3.16, "r2scan_rvv10_gap_without_spin_orbit_coupling_eV": 2.63, "spin_orbit_coupling_included": true, "bare_ionisation_energy_eV": 5.12, "bare_electron_affinity_eV": 1.96}, "film": {"formula": "PtSe2", "space_group": "P-3m1", "lattice_lengths_A": [3.73, 3.73, 5.346], "face": "(0001)", "cells_in_the_ending": 1, "outer_planes_before_relaxing": "Se, Pt at 1.3 Å, Se at 2.6 Å", "on_the_relaxed_bare_face": "each element's outermost atom lies at a depth of 0.0 Å for Se and 1.3 Å for Pt", "note": "The lattice lengths are the unstrained crystal's, and the bare levels the strained film's.", "bare_work_function_eV": 4.93}, "fit": "12 cells of PtSe₂(0001) on 4 of RbErS₂(10-14), with [5-1-40] along [3-2-1-1], in 142.4 Å² and 220 atoms; the film is strained by +0.7% and −2.2% in the plane and +1.4% along its normal", "values": {"electron_barrier_eV": 2.32, "hole_barrier_eV": 0.84, "work_of_separation_J_per_m2": 0.32, "shortest_distance_across_A": 3.31, "interface_dipole_eV": 0.65}, "standard_errors": {"electron_barrier_eV": 0.2, "hole_barrier_eV": 0.2, "interface_dipole_eV": 0.2}, "definitions": {"electron_barrier_eV": "The substrate's conduction edge less the Fermi level.", "hole_barrier_eV": "The Fermi level less the substrate's valence edge.", "work_of_separation_J_per_m2": "The energy to part the interface into two relaxed slabs, with the film still strained.", "shortest_distance_across_A": "The shortest distance between an atom of the substrate and one of the film.", "interface_dipole_eV": "How far joining raises the film's levels against the substrate's, from where a common vacuum level puts them.", "standard_errors": "Rough allowances for tied endings, a field in a slab, charge in r²SCAN's bands or a semimetal's gap on the k-mesh. They aren't statistical, and leave out the method's own error."}, "search": ["the learned potential PET-MAD, with D3's dispersion, relaxed 32 placings, and has a work of separation of 0.43 J/m² for this one", "RbErS₂ ends, before relaxing and in one cell of its face, in RbErS, S at 0.5 Å, RbErS at 3.1 Å", "PtSe₂ ends, before relaxing and in one cell of its face, in Se, Pt at 1.3 Å, Se at 2.6 Å", "the potential has no spin, and was given Y in place of Er"], "other_endings": [], "bonding": "shortest distance across 3.31 Å (Se–Rb, the film's atom first); contacts within 1.17 times their covalent radii and 0.7 Å of both atoms' shortest: Se–Rb 4.9 per nm² at 3.31–3.92 Å, Se–Er 1.4 per nm² at 3.43–3.57 Å", "structure": {"cell_A": [[3.999, 8.9, 0.0], [-11.998, 8.9, 0.0], [0.0, 0.0, 48.0]], "symbols": "S Rb Er S S Rb Er S S Rb Er S S Rb Er S S Rb Er S S Rb Er S S Rb Er S S Rb Er S S Rb Er S S Rb Er S S Rb Er S S Rb Er S S Rb Er S S Rb Er S S Rb Er S S Rb Er S S Rb Er S S Rb Er S S Rb Er S S Rb Er S S Rb Er S S Rb Er S S Rb Er S S Rb Er S S Rb Er S S Rb Er S S Rb Er S S Rb Er S Se Pt Se Se Pt Se Se Pt Se Se Pt Se Se Pt Se Se Pt Se Se Pt Se Se Pt Se Se Pt Se Se Pt Se Se Pt Se Se Pt Se Se Pt Se Se Pt Se Se Pt Se Se Pt Se Se Pt Se Se Pt Se Se Pt Se Se Pt Se Se Pt Se Se Pt Se Se Pt Se Se Pt Se Se Pt Se Se Pt Se Se Pt Se Se Pt Se Se Pt Se Se Pt Se Se Pt Se Se Pt Se Se Pt Se Se Pt Se Se Pt Se Se Pt Se", "substrate_atoms": 112, "positions_from_the_learned_potential_A": [[-6.0, 9.52, 6.65], [-7.99, 6.87, 6.6], [-4.0, 11.25, 7.09], [-6.0, 13.17, 7.08], [-8.0, 11.35, 9.74], [-10.0, 8.73, 9.83], [-6.0, 13.26, 9.84], [-8.0, 6.2, 10.06], [-6.0, 13.21, 12.63], [-4.0, 10.61, 12.86], [-8.0, 6.16, 12.86], [-10.0, 8.01, 13.09], [-8.0, 15.01, 15.59], [-6.0, 12.41, 15.82], [-10.0, 7.96, 15.82], [-4.0, 9.81, 16.05], [-10.0, 7.91, 18.55], [-4.0, 14.21, 18.78], [-4.0, 9.76, 18.78], [-6.0, 11.6, 19.01], [-8.0, 9.7, 21.57], [-5.99, 16.05, 21.81], [-6.0, 11.54, 21.82], [-4.0, 13.45, 21.93], [-5.99, 11.61, 24.54], [-8.02, 9.03, 25.07], [-8.0, 13.49, 24.62], [-6.0, 15.24, 24.95], [-2.0, 9.52, 6.65], [-3.99, 6.87, 6.6], [-0.0, 11.25, 7.09], [-2.0, 13.17, 7.08], [-4.0, 11.35, 9.74], [-6.0, 8.73, 9.83], [-2.0, 13.26, 9.84], [-4.0, 6.2, 10.06], [-2.0, 13.21, 12.63], [-0.0, 10.61, 12.86], [-4.0, 6.16, 12.86], [-6.0, 8.01, 13.09], [-8.0, 6.11, 15.59], [-2.0, 12.41, 15.82], [-6.0, 7.96, 15.82], [-0.0, 9.81, 16.05], [-6.0, 7.91, 18.55], [-4.0, 5.31, 18.78], [-0.0, 9.76, 18.78], [-2.0, 11.6, 19.01], [-3.99, 9.7, 21.57], [-5.99, 7.16, 21.8], [-1.99, 11.56, 21.81], [-3.99, 4.54, 21.95], [-2.0, 11.62, 24.54], [-4.01, 9.05, 25.16], [-3.98, 13.52, 24.61], [-5.96, 6.38, 24.88], [-10.0, 9.52, 6.65], [-7.99, 15.77, 6.6], [-8.0, 11.25, 7.09], [-10.0, 13.17, 7.08], [0.0, 2.45, 9.74], [2.0, 8.73, 9.83], [-10.0, 13.26, 9.84], [-8.0, 15.1, 10.06], [-10.0, 13.21, 12.63], [-8.0, 10.61, 12.86], [-8.0, 15.06, 12.86], [2.0, 8.01, 13.09], [0.0, 6.11, 15.59], [-10.0, 12.41, 15.82], [2.0, 7.96, 15.82], [-8.0, 9.81, 16.05], [2.0, 7.91, 18.55], [-8.0, 14.21, 18.78], [-8.0, 9.76, 18.78], [-10.0, 11.6, 19.01], [0.0, 0.79, 21.56], [2.01, 7.13, 21.76], [-10.01, 11.55, 21.81], [-7.99, 13.44, 21.94], [-10.01, 11.61, 24.53], [0.02, 0.06, 25.0], [-0.01, 4.6, 24.67], [1.99, 6.36, 24.86], [2.0, 9.52, 6.65], [0.01, 6.87, 6.6], [-0.0, 2.35, 7.09], [-2.0, 4.27, 7.08], [0.0, 11.35, 9.74], [-2.0, 8.73, 9.83], [-2.0, 4.36, 9.84], [-0.0, 6.2, 10.06], [-2.0, 4.31, 12.63], [-0.0, 1.71, 12.86], [-0.0, 6.16, 12.86], [-2.0, 8.01, 13.09], [-4.0, 6.11, 15.59], [-2.0, 3.51, 15.82], [-2.0, 7.96, 15.82], [-0.0, 0.91, 16.05], [-2.0, 7.91, 18.55], [-0.0, 5.31, 18.78], [-0.0, 0.86, 18.78], [-2.0, 2.7, 19.01], [0.0, 9.7, 21.55], [-2.01, 7.15, 21.82], [-1.99, 2.66, 21.81], [-0.0, 4.55, 21.94], [-1.98, 2.7, 24.54], [0.02, 9.03, 24.8], [-3.98, 4.59, 24.66], [-1.99, 6.37, 24.95], [-4.37, 9.36, 41.4], [-2.25, 9.09, 40.07], [-3.13, 11.05, 38.77], [-4.34, 9.27, 36.05], [-2.23, 9.01, 34.73], [-3.11, 10.97, 33.41], [-4.3, 9.15, 30.67], [-2.21, 8.89, 29.34], [-3.11, 10.87, 28.04], [-4.04, 13.07, 41.4], [-1.92, 12.8, 40.07], [-6.8, 5.86, 38.77], [-4.01, 12.98, 36.05], [-1.9, 12.71, 34.73], [-6.78, 5.77, 33.41], [-3.97, 12.88, 30.68], [-1.87, 12.61, 29.34], [-6.8, 5.66, 28.05], [-7.7, 7.88, 41.4], [-5.58, 7.61, 40.07], [-6.47, 9.57, 38.77], [-7.68, 7.79, 36.05], [-5.56, 7.52, 34.73], [-6.44, 9.48, 33.41], [-7.65, 7.68, 30.72], [-5.54, 7.41, 29.37], [-6.4, 9.38, 28.09], [-7.37, 11.58, 41.4], [-5.25, 11.32, 40.07], [-6.13, 13.27, 38.77], [-7.34, 11.49, 36.05], [-5.23, 11.23, 34.73], [-6.11, 13.19, 33.41], [-7.29, 11.42, 30.72], [-5.19, 11.13, 29.39], [-6.05, 13.09, 28.07], [-7.04, 15.29, 41.4], [-4.92, 15.03, 40.07], [-9.8, 8.08, 38.77], [-7.01, 15.2, 36.05], [-4.89, 14.94, 34.73], [-9.78, 8.0, 33.41], [-7.0, 15.13, 30.71], [-4.87, 14.84, 29.41], [-9.73, 7.92, 28.09], [-10.7, 10.1, 41.4], [-8.58, 9.84, 40.07], [-9.47, 11.79, 38.77], [-10.68, 10.01, 36.05], [-8.56, 9.75, 34.73], [-9.44, 11.71, 33.41], [-10.64, 9.96, 30.69], [-8.52, 9.66, 29.42], [-9.36, 11.61, 28.06], [1.63, 4.91, 41.4], [-8.25, 13.54, 40.07], [2.86, 6.6, 38.77], [1.65, 4.82, 36.05], [-8.23, 13.46, 34.73], [2.89, 6.52, 33.41], [1.68, 4.74, 30.63], [-8.17, 13.37, 29.39], [-9.02, 15.33, 28.04], [1.96, 8.62, 41.4], [-7.92, 17.25, 40.07], [-0.8, 1.41, 38.77], [1.99, 8.53, 36.05], [-7.89, 17.16, 34.73], [-0.78, 1.32, 33.41], [1.98, 8.44, 30.63], [-7.86, 17.09, 29.39], [-0.73, 1.22, 28.03], [-1.7, 3.43, 41.4], [0.41, 3.16, 40.07], [-0.47, 5.12, 38.77], [-1.68, 3.34, 36.05], [0.44, 3.07, 34.73], [-0.44, 5.03, 33.41], [-1.66, 3.25, 30.59], [0.49, 2.99, 29.32], [-0.38, 4.91, 27.95], [-1.37, 7.13, 41.4], [0.75, 6.87, 40.07], [-0.14, 8.82, 38.77], [-1.34, 7.04, 36.05], [0.77, 6.78, 34.73], [-0.11, 8.74, 33.41], [-1.32, 6.91, 30.61], [0.82, 6.67, 29.3], [-0.1, 8.63, 28.03], [-1.04, 10.84, 41.4], [1.08, 10.58, 40.07], [-3.8, 3.63, 38.77], [-1.01, 10.75, 36.05], [1.1, 10.49, 34.73], [-3.78, 3.55, 33.41], [-0.97, 10.64, 30.64], [1.12, 10.39, 29.29], [-3.79, 3.47, 27.95], [-4.7, 5.65, 41.4], [-2.59, 5.38, 40.07], [-3.47, 7.34, 38.77], [-4.68, 5.56, 36.05], [-2.56, 5.3, 34.73], [-3.44, 7.26, 33.41], [-4.62, 5.45, 30.62], [-2.53, 5.19, 29.26], [-3.46, 7.16, 28.01]], "relaxed_positions_A": [[-6.0, 9.52, 6.65], [-7.99, 6.87, 6.6], [-4.0, 11.25, 7.09], [-6.0, 13.17, 7.08], [-8.0, 11.35, 9.74], [-10.0, 8.73, 9.83], [-6.0, 13.26, 9.84], [-8.0, 6.2, 10.06], [-6.0, 13.21, 12.63], [-4.0, 10.61, 12.86], [-8.0, 6.16, 12.86], [-10.0, 8.01, 13.09], [-8.0, 15.01, 15.59], [-6.0, 12.41, 15.82], [-10.0, 7.96, 15.82], [-4.0, 9.81, 16.05], [-10.0, 7.91, 18.55], [-4.0, 14.21, 18.78], [-4.0, 9.76, 18.78], [-6.0, 11.6, 19.01], [-8.0, 9.71, 21.54], [-5.99, 16.05, 21.78], [-6.0, 11.52, 21.75], [-4.0, 13.42, 21.9], [-5.99, 11.59, 24.47], [-8.02, 9.0, 24.99], [-8.0, 13.44, 24.49], [-6.0, 15.16, 24.94], [-2.0, 9.52, 6.65], [-3.99, 6.87, 6.6], [0.0, 11.25, 7.09], [-2.0, 13.17, 7.08], [-4.0, 11.35, 9.74], [-6.0, 8.73, 9.83], [-2.0, 13.26, 9.84], [-4.0, 6.2, 10.06], [-2.0, 13.21, 12.63], [0.0, 10.61, 12.86], [-4.0, 6.16, 12.86], [-6.0, 8.01, 13.09], [-8.0, 6.11, 15.59], [-2.0, 12.41, 15.82], [-6.0, 7.96, 15.82], [0.0, 9.81, 16.05], [-6.0, 7.91, 18.55], [-4.0, 5.31, 18.78], [0.0, 9.76, 18.78], [-2.0, 11.6, 19.01], [-3.99, 9.72, 21.54], [-5.99, 7.16, 21.76], [-1.99, 11.54, 21.75], [-3.99, 4.51, 21.91], [-2.0, 11.6, 24.48], [-4.01, 9.02, 25.01], [-3.99, 13.47, 24.5], [-5.97, 6.31, 24.88], [-10.0, 9.52, 6.65], [-7.99, 15.77, 6.6], [-8.0, 11.25, 7.09], [-10.0, 13.17, 7.08], [0.0, 2.45, 9.74], [2.0, 8.73, 9.83], [-10.0, 13.26, 9.84], [-8.0, 15.1, 10.06], [-10.0, 13.21, 12.63], [-8.0, 10.61, 12.86], [-8.0, 15.06, 12.86], [2.0, 8.01, 13.09], [0.0, 6.11, 15.59], [-10.0, 12.41, 15.82], [2.0, 7.96, 15.82], [-8.0, 9.81, 16.05], [2.0, 7.91, 18.55], [-8.0, 14.21, 18.78], [-8.0, 9.76, 18.78], [-10.0, 11.6, 19.01], [-0.0, 0.81, 21.54], [2.0, 7.14, 21.74], [-10.01, 11.53, 21.75], [-7.99, 13.41, 21.89], [-10.0, 11.59, 24.47], [0.03, 0.05, 24.92], [-0.01, 4.56, 24.55], [2.0, 6.29, 24.87], [2.0, 9.52, 6.65], [0.01, 6.87, 6.6], [0.0, 2.35, 7.09], [-2.0, 4.27, 7.08], [0.0, 11.35, 9.74], [-2.0, 8.73, 9.83], [-2.0, 4.36, 9.84], [-0.0, 6.2, 10.06], [-2.0, 4.31, 12.63], [0.0, 1.71, 12.86], [0.0, 6.16, 12.86], [-2.0, 8.01, 13.09], [-4.0, 6.11, 15.59], [-2.0, 3.51, 15.82], [-2.0, 7.96, 15.82], [0.0, 0.91, 16.05], [-2.0, 7.91, 18.55], [0.0, 5.31, 18.78], [0.0, 0.86, 18.78], [-2.0, 2.7, 19.01], [0.0, 9.72, 21.52], [-2.01, 7.15, 21.78], [-1.99, 2.64, 21.75], [-0.0, 4.52, 21.91], [-1.98, 2.68, 24.48], [0.01, 9.0, 24.73], [-3.99, 4.54, 24.54], [-2.0, 6.29, 24.95], [-4.38, 9.36, 41.42], [-2.26, 9.1, 40.09], [-3.14, 11.05, 38.79], [-4.35, 9.27, 36.07], [-2.24, 9.01, 34.75], [-3.12, 10.97, 33.42], [-4.3, 9.14, 30.68], [-2.21, 8.9, 29.34], [-3.11, 10.87, 28.03], [-4.04, 13.07, 41.42], [-1.93, 12.81, 40.09], [-6.81, 5.86, 38.79], [-4.02, 12.98, 36.07], [-1.9, 12.72, 34.75], [-6.78, 5.78, 33.42], [-3.96, 12.89, 30.68], [-1.87, 12.62, 29.33], [-6.8, 5.67, 28.03], [-7.71, 7.88, 41.42], [-5.59, 7.61, 40.09], [-6.47, 9.57, 38.79], [-7.68, 7.79, 36.07], [-5.57, 7.53, 34.75], [-6.45, 9.49, 33.42], [-7.65, 7.68, 30.72], [-5.54, 7.42, 29.36], [-6.41, 9.39, 28.09], [-7.38, 11.59, 41.42], [-5.26, 11.32, 40.09], [-6.14, 13.28, 38.79], [-7.35, 11.5, 36.07], [-5.24, 11.23, 34.75], [-6.12, 13.19, 33.42], [-7.3, 11.42, 30.73], [-5.19, 11.14, 29.41], [-6.06, 13.09, 28.07], [-7.04, 15.3, 41.42], [-4.93, 15.03, 40.09], [-9.81, 8.09, 38.79], [-7.02, 15.21, 36.07], [-4.9, 14.94, 34.75], [-9.78, 8.0, 33.42], [-7.01, 15.12, 30.72], [-4.87, 14.85, 29.41], [-9.74, 7.93, 28.09], [-10.71, 10.1, 41.42], [-8.59, 9.84, 40.09], [-9.47, 11.8, 38.79], [-10.68, 10.02, 36.07], [-8.57, 9.75, 34.75], [-9.45, 11.71, 33.42], [-10.64, 9.95, 30.71], [-8.52, 9.66, 29.43], [-9.38, 11.6, 28.06], [1.62, 4.91, 41.42], [-8.26, 13.55, 40.09], [2.86, 6.6, 38.79], [1.65, 4.82, 36.07], [-8.23, 13.46, 34.75], [2.88, 6.52, 33.42], [1.67, 4.74, 30.64], [-8.19, 13.37, 29.39], [-9.04, 15.33, 28.04], [1.96, 8.62, 41.42], [-7.92, 17.26, 40.09], [-0.81, 1.41, 38.79], [1.98, 8.53, 36.07], [-7.9, 17.17, 34.75], [-0.79, 1.33, 33.42], [1.98, 8.44, 30.64], [-7.86, 17.08, 29.4], [-0.73, 1.22, 28.04], [-1.71, 3.43, 41.42], [0.41, 3.16, 40.09], [-0.48, 5.12, 38.79], [-1.69, 3.34, 36.07], [0.43, 3.08, 34.75], [-0.45, 5.04, 33.42], [-1.66, 3.26, 30.6], [0.48, 2.99, 29.34], [-0.38, 4.91, 27.94], [-1.38, 7.14, 41.42], [0.74, 6.87, 40.09], [-0.14, 8.83, 38.79], [-1.35, 7.05, 36.07], [0.76, 6.78, 34.75], [-0.12, 8.74, 33.42], [-1.32, 6.92, 30.6], [0.81, 6.68, 29.3], [-0.09, 8.64, 28.02], [-1.04, 10.85, 41.42], [1.07, 10.58, 40.09], [-3.81, 3.64, 38.79], [-1.02, 10.76, 36.07], [1.1, 10.49, 34.75], [-3.78, 3.55, 33.42], [-0.97, 10.65, 30.64], [1.12, 10.4, 29.3], [-3.78, 3.46, 27.94], [-4.71, 5.65, 41.42], [-2.59, 5.39, 40.09], [-3.48, 7.35, 38.79], [-4.69, 5.57, 36.07], [-2.57, 5.3, 34.75], [-3.45, 7.26, 33.42], [-4.62, 5.45, 30.61], [-2.53, 5.2, 29.25], [-3.45, 7.17, 27.99]], "largest_force_eV_per_A": 0.043}, "notes_on_the_results": {"warnings": ["PtSe₂ has few states at its Fermi level, which its faces, strain or doping can therefore move, and it's calculated without spin–orbit coupling. On this k-mesh its slab shows a gap of 0.40 eV, within which that level is unsure, and the standard errors allow half of it.", "The calculated cell of PtSe₂ differs in shape from its measured one by over 5%, so the fit and the strains may not be the real crystal's."]}, "run_times": ["structure search with the learned potential PET-MAD and D3 (220 atoms): 281 s on 16 vCPUs (AMD EPYC).", "r²SCAN+rVV10 potentials and edges of a bulk crystal in our DFT code (4 atoms): 11 s on 16 vCPUs (Intel Xeon).", "HSE06 band edges of a bulk crystal in our DFT code (4 atoms): 19 s on 16 vCPUs (AMD EPYC).", "r²SCAN+rVV10 relaxation of a slab in our DFT code, 3 runs (108 to 220 atoms): 119 to 1,431 s each on 16 vCPUs (AMD EPYC, Intel Xeon).", "r²SCAN+rVV10 single point of a slab in our DFT code (220 atoms): 1,048 s on 60 vCPUs (Intel Xeon).", "r²SCAN+rVV10 single point of a slab in our DFT code, 2 runs (108 to 112 atoms): 207 to 353 s each on 16 vCPUs (AMD EPYC)."]}